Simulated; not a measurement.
{"material": "amorphous SiO₂/largely crystalline HfO₂ with an oxide layer of 75% La and 25% Nb", "family": "dipole layers between amorphous silica and largely crystalline hafnia", "design": {"dopant": "Nb", "codopant": "La", "share": 75}, "added_cations_1e14_per_cm2": {"La": 5.44, "Nb": 1.81}, "method": "Learned potentials made this structure. NEP89 quenched the two films, and PET-MAD relaxed them, and then, with every mass set to 25 u, melted the middle of the stack at 5000 K, held it at 3200 K for 4.5 ps, cooled it to 1400 K in 9 ps and then to 100 K, and relaxed it. r²SCAN at 500 eV (PAW, Γ point, dipole correction) then relaxed it for up to 12 steps, towards 0.12 eV/Å. Atoms tagged 0 stayed where the potentials put them, and those tagged 2 moved as one body. The undoped stacks' and crystalline oxides' values were calculated beforehand in the DFT code, with the same PAW files. A threshold shift is the vacuum step of a blank, which is the same stack with a layer of HfO₂, less this stack's.", "check_against_measurements": "This method missed its check: for six elements, differences between mean shifts were 0.32 V off, where 0.25 was allowed and predicting no change gives 0.44. That supports a large change's direction, and not its size. The other quantities are unchecked. No measured shift was compared for Nb.", "limits": "There is no silicon channel, gate metal or fixed charge, and the layer was put at the interface by hand. The potentials have no explicit long-range electrostatics. PET-MAD's energies favour large dipoles more than r²SCAN's do, so it probably exaggerates differences between layers. The slab's free faces can set its gap. The melt's height is fixed by an assumed volume for each oxide, which the added thickness mostly repeats.", "note": "This is one small glass. Its step scatters from glass to glass by 0.6 to 1.2 V, depending on the layer, so only the mean of many is a prediction. A state's shares are as the DFT code divides it among the atoms, and another division would give other shares.", "zero_of_the_shifts": "The blank only adds HfO₂ to HfO₂, which should shift nothing, yet its vacuum step lies 0.26 ± 0.05 V from that of the stack with no layer, for an unknown cause. So the zero of these shifts is unsure by about that much, and those from the blank were mostly more negative than the measured ones.", "threshold_shift_of_all_cells_V": {"mean": -0.548, "standard_error": 0.065, "cells": 128, "mean_from_the_stack_with_no_layer": -0.283}, "r2SCAN": {"vacuum_step_hafnia_less_silica_eV": -0.012, "slab_gap_eV": 3.264, "highest_filled_state_shares": {"Si": 0.0, "O": 0.94, "Hf": 0.06, "Nb": 0.0, "La": 0.01}, "lowest_empty_state_shares": {"Si": 0.02, "O": 0.32, "Hf": 0.01, "Nb": 0.64, "La": 0.01}, "threshold_shift_V": -0.384, "largest_force_left_eV_per_angstrom": 0.087, "dopants": {"La": {"effective_coordination_number": 5.48, "oxygen_bond_angstrom": 2.425, "share_of_its_oxygens_on_Si": 0.34, "share_of_its_oxygens_on_Hf": 0.72}, "Nb": {"effective_coordination_number": 4.42, "oxygen_bond_angstrom": 1.915, "share_of_its_oxygens_on_Si": 0.56, "share_of_its_oxygens_on_Hf": 0.44}}, "Si_O_Si_bridges": 40, "oxygens_on_one_Si": 16, "O_O_bonds": 0}, "structure_from_the_learned_potentials": {"cell_angstrom": [10.5, 10.5, 31.0], "elements": "Si O O Si Si Si Si O O Si Si O Si O O O O O O Si O O Si O O O O Si O Si O Si O O O O O O Si O O O Si O Si O Si Si O Si O Si Si O O Si O O O O O O O Si O Si O O O O O O O O O O Hf O O O O O O Hf Hf O Hf Hf Hf Hf O Hf O O Hf Hf Hf O O O O O O Hf Hf O O O O O O O Hf O O Hf O O O O O Hf O Hf O O O O O O O Hf O Hf O Hf Hf O O O Hf O Hf Hf Nb O O O Nb O La La La O La O O O O O La O O O La O", "tags": "1110011111001010100011011001101010001010101110000111001010011011011101011112112112111111121112112111212211211121221112212111221212211211211122111111111111111111111111", "positions_angstrom": [[1.52, 0.759, 16.858], [4.983, 4.785, 10.624], [4.981, 0.118, 12.296], [3.596, 3.694, 6.837], [5.059, 10.08, 8.657], [5.684, 3.969, 14.769], [4.278, 9.486, 11.443], [7.75, 0.81, 11.176], [0.528, 4.449, 14.272], [9.961, 8.928, 13.911], [6.963, 6.134, 8.425], [6.933, 4.547, 8.715], [8.805, 10.052, 11.218], [4.485, 0.013, 5.447], [6.104, 5.556, 14.83], [4.47, 0.942, 7.961], [2.262, 1.888, 15.944], [0.477, 1.61, 8.104], [4.698, 9.013, 7.509], [1.615, 8.083, 7.296], [4.139, 5.878, 12.95], [10.348, 5.838, 9.578], [4.222, 6.594, 6.79], [7.703, 3.401, 11.229], [10.165, 3.844, 11.374], [10.227, 4.294, 7.446], [6.672, 10.283, 8.824], [2.453, 9.468, 13.479], [4.602, 1.426, 14.767], [5.058, 1.201, 6.444], [6.873, 3.083, 15.355], [3.952, 9.093, 6.046], [9.826, 10.269, 9.957], [4.401, 7.62, 5.51], [2.312, 8.982, 6.087], [0.42, 6.954, 7.224], [7.873, 6.411, 19.724], [8.428, 6.353, 7.722], [5.424, 3.894, 9.322], [5.656, 6.439, 7.533], [9.514, 9.978, 12.727], [4.059, 3.789, 8.385], [3.055, 1.757, 14.499], [2.842, 3.164, 13.679], [7.347, 2.142, 10.303], [4.502, 2.638, 5.993], [7.608, 0.792, 7.925], [0.862, 3.185, 7.921], [8.03, 2.126, 8.796], [6.685, 7.574, 11.179], [9.704, 9.154, 15.507], [0.667, 4.727, 10.472], [9.959, 5.845, 7.963], [2.048, 3.235, 6.821], [7.845, 8.706, 11.37], [10.395, 0.1, 8.358], [6.852, 7.129, 9.663], [1.39, 3.783, 9.348], [3.802, 5.15, 6.189], [4.134, 9.824, 9.898], [2.279, 0.554, 13.72], [8.996, 0.065, 7.496], [1.67, 5.307, 11.638], [5.35, 5.117, 12.158], [0.916, 9.347, 8.097], [8.887, 3.593, 12.321], [5.788, 2.413, 9.906], [5.221, 8.153, 11.496], [6.688, 1.162, 6.609], [2.502, 6.241, 14.841], [2.917, 7.122, 7.705], [5.576, 3.805, 13.127], [3.499, 7.796, 21.92], [5.999, 5.338, 18.349], [8.029, 1.002, 18.545], [6.83, 0.356, 25.553], [4.666, 9.004, 20.708], [8.671, 3.852, 17.989], [8.76, 6.132, 23.913], [8.772, 5.469, 15.754], [7.895, 8.896, 18.587], [10.024, 4.092, 23.172], [3.718, 8.838, 14.288], [4.54, 7.059, 14.639], [8.026, 5.772, 17.719], [4.975, 7.394, 19.468], [1.233, 9.991, 19.764], [5.969, 5.846, 20.567], [0.21, 2.464, 22.056], [5.358, 5.932, 24.423], [9.149, 7.516, 21.789], [5.771, 2.313, 22.537], [1.89, 0.966, 18.451], [3.671, 9.523, 24.381], [5.864, 8.244, 17.686], [10.433, 6.02, 22.596], [7.697, 7.71, 23.207], [3.781, 0.121, 21.449], [5.604, 9.616, 16.363], [0.013, 9.136, 18.373], [6.743, 4.933, 25.397], [9.343, 9.843, 20.693], [0.463, 7.633, 23.677], [5.59, 9.974, 24.363], [2.436, 6.887, 20.264], [6.595, 8.706, 21.369], [7.504, 2.798, 23.463], [6.227, 6.319, 22.554], [10.416, 1.133, 16.815], [3.837, 5.398, 20.725], [2.082, 2.595, 23.298], [0.452, 6.002, 20.492], [2.835, 0.667, 23.125], [6.156, 8.003, 24.533], [5.78, 2.77, 18.509], [9.506, 7.716, 19.74], [0.879, 8.343, 20.936], [6.476, 0.388, 22.746], [4.716, 4.219, 23.4], [7.887, 0.644, 15.78], [3.604, 6.664, 24.925], [3.026, 4.13, 22.333], [4.15, 2.7, 21.44], [8.95, 10.204, 17.163], [8.639, 9.389, 23.824], [9.983, 0.924, 23.268], [9.909, 6.548, 18.061], [8.995, 2.519, 25.502], [6.649, 1.539, 20.711], [1.931, 5.758, 22.89], [4.551, 1.41, 23.949], [7.613, 2.909, 19.539], [1.568, 3.517, 20.913], [8.272, 1.048, 24.383], [6.442, 7.853, 14.135], [10.288, 9.436, 22.587], [8.397, 4.175, 24.598], [2.844, 8.825, 19.468], [1.174, 0.716, 21.336], [4.466, 4.043, 15.875], [2.554, 7.791, 23.681], [1.549, 9.722, 23.429], [7.422, 10.265, 20.194], [4.139, 5.065, 17.618], [7.877, 6.339, 14.36], [9.084, 2.35, 13.295], [9.197, 7.516, 13.65], [2.764, 9.151, 11.924], [2.054, 4.898, 13.511], [1.074, 8.674, 13.853], [3.914, 1.848, 19.489], [0.658, 4.153, 18.959], [1.258, 7.661, 16.588], [7.25, 7.279, 16.623], [5.893, 1.411, 16.776], [2.954, 3.647, 18.315], [4.41, 7.002, 16.667], [2.359, 6.207, 18.343], [5.522, 10.036, 19.141], [1.918, 9.77, 16.446], [9.218, 2.952, 15.405], [6.664, 6.178, 12.085], [6.653, 4.042, 20.926], [8.451, 4.85, 13.298], [6.28, 10.176, 14.015], [9.484, 2.813, 20.48]]}, "structure_after_r2SCAN": {"cell_angstrom": [10.5, 10.5, 31.0], "elements": "Si O O Si Si Si Si O O Si Si O Si O O O O O O Si O O Si O O O O Si O Si O Si O O O O O O Si O O O Si O Si O Si Si O Si O Si Si O O Si O O O O O O O Si O Si O O O O O O O O O O Hf O O O O O O Hf Hf O Hf Hf Hf Hf O Hf O O Hf Hf Hf O O O O O O Hf Hf O O O O O O O Hf O O Hf O O O O O Hf O Hf O O O O O O O Hf O Hf O Hf Hf O O O Hf O Hf Hf Nb O O O Nb O La La La O La O O O O O La O O O La O", "tags": "1110011111001010100011011001101010001010101110000111001010011011011101011112112112111111121112112111212211211121221112212111221212211211211122111111111111111111111111", "positions_angstrom": [[1.848, 1.198, 16.752], [5.05, 4.863, 10.614], [5.184, 0.315, 12.202], [3.596, 3.694, 6.837], [5.059, 10.08, 8.657], [5.917, 4.282, 14.764], [4.428, 9.656, 11.44], [7.829, 0.905, 11.183], [0.793, 4.694, 14.264], [10.181, 9.195, 13.892], [6.963, 6.134, 8.425], [6.933, 4.547, 8.715], [8.905, 10.167, 11.207], [4.485, 0.013, 5.447], [6.348, 5.875, 14.741], [4.47, 0.942, 7.961], [2.612, 2.314, 15.85], [0.477, 1.61, 8.104], [4.698, 9.013, 7.509], [1.615, 8.083, 7.296], [4.33, 6.094, 12.877], [10.382, 5.876, 9.56], [4.222, 6.594, 6.79], [7.792, 3.518, 11.176], [10.266, 3.942, 11.391], [10.227, 4.294, 7.446], [6.672, 10.283, 8.824], [2.701, 9.81, 13.52], [4.941, 1.833, 14.67], [5.058, 1.201, 6.444], [7.117, 3.483, 15.436], [3.952, 9.093, 6.046], [9.91, 10.354, 9.952], [4.401, 7.62, 5.51], [2.312, 8.982, 6.087], [0.42, 6.954, 7.224], [8.245, 6.895, 19.62], [8.428, 6.353, 7.722], [5.424, 3.918, 9.334], [5.656, 6.439, 7.533], [9.614, 10.181, 12.704], [4.059, 3.789, 8.385], [3.383, 2.133, 14.406], [3.133, 3.508, 13.553], [7.39, 2.228, 10.31], [4.502, 2.638, 5.993], [7.608, 0.792, 7.925], [0.862, 3.185, 7.921], [8.03, 2.126, 8.796], [6.805, 7.714, 11.107], [9.895, 9.478, 15.459], [0.745, 4.8, 10.457], [9.959, 5.845, 7.963], [2.048, 3.235, 6.821], [8.01, 8.793, 11.287], [10.395, 0.1, 8.358], [6.886, 7.218, 9.595], [1.39, 3.783, 9.348], [3.802, 5.15, 6.189], [4.136, 9.863, 9.892], [2.596, 0.911, 13.664], [8.996, 0.065, 7.496], [1.778, 5.456, 11.552], [5.512, 5.277, 12.108], [0.916, 9.347, 8.097], [8.952, 3.764, 12.294], [5.815, 2.461, 9.952], [5.372, 8.328, 11.474], [6.688, 1.162, 6.609], [2.72, 6.588, 14.725], [2.917, 7.122, 7.705], [5.83, 4.041, 13.13], [3.891, 8.302, 21.807], [6.384, 5.828, 18.237], [8.372, 1.487, 18.425], [7.209, 0.902, 25.441], [5.006, 9.516, 20.55], [9.043, 4.315, 17.898], [9.139, 6.678, 23.801], [9.04, 5.794, 15.654], [8.22, 9.342, 18.454], [10.403, 4.638, 23.06], [3.956, 9.146, 14.304], [4.788, 7.35, 14.518], [8.385, 6.222, 17.607], [5.327, 7.87, 19.348], [1.564, 10.481, 19.684], [6.344, 6.348, 20.473], [0.57, 3.01, 21.946], [5.736, 6.478, 24.311], [9.51, 8.048, 21.676], [6.158, 2.853, 22.407], [2.216, 1.416, 18.337], [4.049, 10.069, 24.269], [6.193, 8.622, 17.535], [10.804, 6.566, 22.503], [8.075, 8.256, 23.095], [4.133, 0.61, 21.327], [5.894, 9.952, 16.199], [0.362, 9.59, 18.285], [7.121, 5.479, 25.285], [9.715, 10.356, 20.561], [0.841, 8.179, 23.565], [5.969, 10.52, 24.251], [2.8, 7.372, 20.186], [6.928, 9.238, 21.231], [7.883, 3.344, 23.352], [6.626, 6.848, 22.435], [10.742, 1.537, 16.673], [4.222, 5.888, 20.606], [2.461, 3.141, 23.186], [0.794, 6.548, 20.382], [3.213, 1.213, 23.014], [6.534, 8.548, 24.421], [6.077, 3.28, 18.386], [9.876, 8.172, 19.63], [1.261, 8.865, 20.882], [6.854, 0.934, 22.634], [5.095, 4.765, 23.288], [8.148, 1.014, 15.731], [3.982, 7.209, 24.813], [3.398, 4.659, 22.246], [4.483, 3.188, 21.367], [9.286, 10.613, 17.075], [9.017, 9.935, 23.712], [10.361, 1.47, 23.156], [10.275, 6.994, 17.928], [9.374, 3.065, 25.39], [6.976, 2.019, 20.57], [2.31, 6.304, 22.779], [4.929, 1.955, 23.838], [7.944, 3.386, 19.416], [1.912, 4.084, 20.82], [8.651, 1.594, 24.272], [6.703, 8.156, 13.975], [10.667, 9.976, 22.49], [8.775, 4.721, 24.486], [3.176, 9.295, 19.353], [1.545, 1.27, 21.207], [4.676, 4.46, 15.816], [2.932, 8.337, 23.569], [1.928, 10.268, 23.317], [7.78, 10.751, 20.058], [4.488, 5.476, 17.578], [8.116, 6.639, 14.272], [9.101, 2.542, 13.298], [9.518, 7.75, 13.6], [2.933, 9.376, 11.984], [2.27, 5.197, 13.436], [1.298, 9.065, 13.892], [4.225, 2.354, 19.41], [0.972, 4.669, 18.854], [1.654, 8.077, 16.522], [7.576, 7.67, 16.451], [6.18, 1.724, 16.762], [3.234, 4.105, 18.235], [4.715, 7.36, 16.546], [2.716, 6.656, 18.274], [5.866, 10.526, 18.967], [2.254, 10.214, 16.332], [9.46, 3.31, 15.356], [6.812, 6.323, 11.984], [6.997, 4.53, 20.816], [8.634, 5.095, 13.216], [6.608, 10.527, 13.889], [9.808, 3.323, 20.389]]}, "run_times": ["melt and quench of 2 cells with the learned potential PET-MAD, 64 runs (166 atoms): 2,450 to 6,468 s each on 4 vCPUs (AMD EPYC, Intel Xeon).", "r²SCAN relaxation, 128 runs (166 atoms): 124 to 1,191 s each on 16 vCPUs (AMD EPYC, Intel Xeon).", "HSE06 single point, 4 runs (166 atoms): 526 to 824 s each on 16 vCPUs (AMD EPYC, Intel Xeon)."]}